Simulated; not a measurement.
{"formula": "C6H5BKN3", "space_group": "P-1", "property": "refractive index and optical absorption", "method": {"name": "r²SCAN+rVV10 by independent particles, moved to HSE06's gap, without excitons, local fields, phonons or spin–orbit coupling", "program": "dft", "known_error": "In our tests on 54 crystals with direct gaps over 1.2 eV, it missed the refractive index measured below the gap by 3% on average, while Abbe numbers were about a quarter too high, and absorption near the edge was often only half the measured."}, "notes": ["Local fields, which are strong in a molecule or a molecular ion, would lower the index most along its bonds, and can halve the birefringence.", "Coordinates of k are in the reciprocal axes of the conventional cell.", "The remaining notes are on the crystal's structure and ground state.", "The gap in r²SCAN+rVV10 is typically 20 to 30% too narrow, by our tests."], "values": {"refractive_index_at_long_wavelengths": 1.59, "electronic_permittivity": 2.54, "refractive_index_at_589_nm": 1.61, "refractive_index_at_589_nm_by_polarisation": {"at 27° from c": 1.56, "at 29° from a": 1.57, "at 18° from b": 1.7}, "birefringence_at_long_wavelengths": 0.124, "birefringence_at_589_nm": 0.136, "abbe_number": 40, "onset_of_direct_absorption_at_1_per_μm_eV": 5.88, "onset_above_band_gap_eV": 0.05, "onset_of_direct_absorption_at_10_per_μm_eV": 5.88, "direct_absorption_at_589_nm_per_μm": 0, "efficiency_of_an_ideal_solar_cell_0.5_μm_thick_by_direct_absorption_percent": 0.0}, "structure": {"cell": {"a": 9.332, "b": 9.961, "c": 9.918, "alpha": 79.97, "beta": 68.27, "gamma": 82.68}, "sites": [["K", "2i", 0.0461, 0.1446, 0.3131], ["K", "2i", 0.3568, 0.5898, 0.622], ["B", "2i", 0.1325, 0.6433, 0.2489], ["B", "2i", 0.3646, 0.0579, 0.7524], ["C", "2i", 0.0283, 0.5169, 0.3089], ["C", "2i", 0.0468, 0.7699, 0.3309], ["C", "2i", 0.1731, 0.6794, 0.0706], ["C", "2i", 0.2335, 0.4634, 0.9541], ["C", "2i", 0.2523, 0.069, 0.9155], ["C", "2i", 0.277, 0.5689, 0.9928], ["C", "2i", 0.2846, 0.6023, 0.2869], ["C", "2i", 0.3052, 0.9468, 0.6931], ["C", "2i", 0.3568, 0.2025, 0.6583], ["C", "2i", 0.3766, 0.2361, 0.2412], ["C", "2i", 0.4372, 0.1239, 0.1782], ["C", "2i", 0.4555, 0.9858, 0.2585], ["N", "2i", -0.0088, 0.8647, 0.389], ["N", "2i", 0.0441, 0.5775, 0.6572], ["N", "2i", 0.1731, 0.0786, 0.0351], ["N", "2i", 0.2669, 0.8611, 0.6516], ["N", "2i", 0.358, 0.31, 0.5915], ["N", "2i", 0.3962, 0.5709, 0.3128], ["H", "2i", 0.064, 0.6947, 0.0509], ["H", "2i", 0.1131, 0.4519, 0.9734], ["H", "2i", 0.228, 0.7766, 0.0331], ["H", "2i", 0.3173, 0.3845, 0.9029], ["H", "2i", 0.3337, 0.2333, 0.3595], ["H", "2i", 0.3672, 0.3341, 0.1766], ["H", "2i", 0.3995, 0.5733, 0.9717], ["H", "2i", 0.3838, 0.9815, 0.3747], ["H", "2i", 0.4193, 0.9076, 0.2148], ["H", "2i", 0.4797, 0.1324, 0.0591]], "relaxed_in": "r²SCAN+rVV10", "starting_structure": "a measured one from the Crystallography Open Database"}, "ground_state": {"method": "r²SCAN+rVV10", "program": "dft", "energy_above_hull_meV_per_atom": 319, "magnetic_order": "none"}, "notes_on_the_results": {"notes": ["Every transition is moved up by 0.98 eV, which makes the least direct gap 5.88 eV, as in HSE06. The band gap in HSE06 is 5.84 eV, and without phonons nothing is absorbed between the two.", "The transition across r²SCAN+rVV10's least direct gap, at a point near k = (0.47, 0.38, −0.03), is weak: its Kane energy 2|p|²/m is 0.04 eV, as a mean over polarisations. The first transition at that point whose mean Kane energy is 1 eV or more lies 0.08 eV higher. But absorption is strong just above that gap, so the transition across the least direct gap doesn't describe the edge.", "The polarisations' onsets lie close together: their spread, from where one reaches 1 per μm to where all do, is 0.06 eV.", "Up to 13 eV, the mean ε₂, smoothed, has peaks of 2.0 at 6.1 eV, 0.97 at 6.8 eV and 4.8 at 8.5 eV.", "The onsets share the error of HSE06's gap. In our tests on crystals other than halides to which it gave 4 to 6 eV, HSE06 missed 14 measured band gaps by 0.4 eV on average, nearly always too narrow, and 28 edges of absorption by as much, either way."]}, "run_times": {"this_property": ["HSE06 single point with band energies (64 atoms, 8 k-points, bands at 5 k-points): 50 s on 32 vCPUs (AMD EPYC).", "r²SCAN+rVV10 single point with independent-particle optics, 2 runs (64 atoms, 3×3×3 k-mesh): 47 s (1 k-point for the optics, 116 empty bands) and 16 min (183 empty bands) on 16 vCPUs (AMD EPYC).", "Together these used 4.8 vCPU-hours."]}}